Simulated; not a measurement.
{"formula": "Y2Rh5B2Sb", "space_group": "P4/mbm", "property": "optical response and colour of a metal", "method": {"name": "r²SCAN", "program": "dft", "known_error": "In our tests on 21 metals, its reflectance near 633 nm missed the measured one by 4 percentage points in the median, but by 19 to 28 in copper, TiN and AuAl₂, and in an earlier test by 38 in VN."}, "notes": ["The spectrum is that of independent particles, without local fields or spin–orbit coupling. The free electrons' damping isn't calculated, but taken as 0.1 eV. The transitions between bands are smeared by 0.1 eV, and their lifetimes, which would smooth peaks and dips, are left out.", "A reflectance is a flat surface's at normal incidence, and the colour is that of its mirror reflection in daylight. They and ε are means over polarisations. The film is free-standing and has that mean ε, and the sunlight is AM1.5G. The sphere is far smaller than the wavelength, and a value for a range is a mean over photon energy.", "The lowest plasmon is taken as the first energy at which ε₁ rises through zero with an ε₂ under 2, or under 5 if that zero is sharp. The strongest peak of energy loss can lie far higher. Over 8 eV ε₁ often grazes zero, so the plasmon can be many eV wide, and another zero could have counted. Its energy hasn't been tested against measurement."], "values": {"unscreened_plasma_energy_of_free_electrons_eV": 3.62, "least_unscreened_plasma_energy_over_polarisations_eV": 1.93, "polarisation_of_plasmon_and_onset": "along c", "lowest_plasmon_eV": 12.84, "interband_onset_eV": null, "reflectance_percent": {"450 nm": 48, "550 nm": 48, "633 nm": 46, "650 nm": 46}, "permittivity_at_633_nm": {"ε1": 6.2, "ε2": 17}, "interband_ε2": {"0.5 eV": 40, "0.75 eV": 31, "1 eV": 26, "1.25 eV": 24, "1.5 eV": 20, "2 eV": 17, "3 eV": 14, "5 eV": 11}, "colour_CIELAB": {"L*": 74, "a*": 0, "b*": 0, "C*": 0}, "sunlight_absorbed_by_an_opaque_piece_percent": 47, "daylight_through_a_10_nm_film_percent": 26, "width_of_hyperbolic_range_eV": 0.0, "absorption_of_a_small_sphere_in_water_um2_per_um3": {"400 to 700 nm": 14, "700 to 1350 nm": 5.9}, "mean_interband_ε2_from_800_to_2500_nm": 27}, "structure": {"cell": {"a": 9.467, "c": 3.311}, "sites": [["Y", "4g", 0.1752, 0.6752, 0], ["Rh", "2c", 0, 0.5, 0.5], ["Rh", "8j", 0.071, 0.2244, 0.5], ["B", "4g", 0.3803, 0.8803, 0], ["Sb", "2a", 0, 0, 0]], "relaxed_in": "r²SCAN", "starting_structure": "a calculated one from the Alexandria database"}, "ground_state": {"method": "r²SCAN", "program": "dft", "energy_above_hull_meV_per_atom": 11, "magnetic_order": "none"}, "notes_on_the_results": {"notes": ["The free electrons' plasma energy is 3.62 eV (1.9 across c and 5.6 along c). The plasmon is given for light polarised along c, where the crystal conducts best. That polarisation's ε₁ first rises through zero at 1.75 eV, but with an ε₂ of 15 that is too damped to count as a plasmon. The lowest zero that is sharp, or has little loss, is the plasmon at 12.84 eV.", "For light polarised along c, the ε₂ of the transitions between bands is already over 1 at 0.3 eV, the lowest energy that is looked at, so no onset is given. A clear window, in which it stays under 1 just above the plasmon, is looked for only where the plasmon lies under 5 eV.", "At 633 nm, depending on the polarisation, it reflects 47% across c and 44% along c, a contrast of 3 points.", "The absorption of a small sphere of it in water has no strong, clear peak between 0.5 and 5 eV, but rises to 39 μm² per μm³ by 5 eV. The sphere's plasmon needs ε₁ near −3.5 and a small ε₂.", "From 0.3 eV, the lowest energy that is looked at, to 1.74 eV, ε₁ is negative for one polarisation and positive for another, and that is the widest of several such stretches. But to count as hyperbolic it has to be larger in size than ε₂ in both, and no such range is 0.05 eV wide. Within that stretch it comes nearest at 0.93 eV, where ε is 12 + 31i across c and −24 + 24i along c."]}, "run_times": {"this_property": ["r²SCAN single point with independent-particle optics (20 atoms, 224 k-points, 112-point k-mesh for the optics, 294 bands, k·p interpolation between the k-points): 9.3 min on 4 vCPUs (Intel Xeon)."]}}